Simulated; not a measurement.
{"formula": "Zn7Al6", "space_group": "R-3m", "property": "optical response and colour of a metal", "method": {"name": "r²SCAN", "program": "dft", "known_error": "In our tests on 21 metals, its reflectance near 633 nm missed the measured one by 4 percentage points in the median, but by 19 to 28 in copper, TiN and AuAl₂, and in an earlier test by 38 in VN."}, "notes": ["The spectrum is that of independent particles, without local fields or spin–orbit coupling. The free electrons' damping isn't calculated, but taken as 0.1 eV. The transitions between bands are smeared by 0.1 eV, and their lifetimes, which would smooth peaks and dips, are left out.", "A reflectance is a flat surface's at normal incidence, and the colour is that of its mirror reflection in daylight. They and ε are means over polarisations. The film is free-standing and has that mean ε, and the sunlight is AM1.5G. The sphere is far smaller than the wavelength, and a value for a range is a mean over photon energy.", "The lowest plasmon is taken as the first energy at which ε₁ rises through zero with an ε₂ under 2, or under 5 if that zero is sharp. The strongest peak of energy loss can lie far higher. Over 8 eV ε₁ often grazes zero, so the plasmon can be many eV wide, and another zero could have counted. Its energy hasn't been tested against measurement."], "structure": {"cell": {"a": 4.992, "c": 27.823}, "sites": [["Zn", "3a", 0, 0, 0], ["Zn", "18h", 0.1655, 0.8345, 0.7451], ["Al", "6c", 0, 0, 0.1657], ["Al", "6c", 0, 0, 0.3472], ["Al", "6c", 0, 0, 0.4536]], "relaxed_in": "r²SCAN", "starting_structure": "a calculated one from the Alexandria database"}, "values": {"unscreened_plasma_energy_of_free_electrons_eV": 8.48, "least_unscreened_plasma_energy_over_polarisations_eV": 8.42, "polarisation_of_plasmon_and_onset": "none, as they are those of the mean ε", "lowest_plasmon_eV": 14.12, "interband_onset_eV": null, "reflectance_percent": {"450 nm": 90, "550 nm": 91, "633 nm": 91, "650 nm": 91}, "permittivity_at_633_nm": {"ε1": -54, "ε2": 22}, "interband_ε2": {"0.5 eV": 265, "0.75 eV": 158, "1 eV": 105, "1.25 eV": 78, "1.5 eV": 52, "2 eV": 19, "3 eV": 6.1, "5 eV": 1.3}, "plasmonic_quality_−ε1/ε2_at_633_nm": 2.5, "colour_CIELAB": {"L*": 96, "a*": 0, "b*": 0, "C*": 0}, "sunlight_absorbed_by_an_opaque_piece_percent": 10, "daylight_through_a_10_nm_film_percent": 9, "width_of_hyperbolic_range_eV": 0.0, "absorption_of_a_small_sphere_in_water_um2_per_um3": {"400 to 700 nm": 2.8, "700 to 1350 nm": 0.79}, "mean_interband_ε2_from_800_to_2500_nm": 121}, "ground_state": {"method": "r²SCAN", "program": "dft", "energy_above_hull_meV_per_atom": 88, "magnetic_order": "none"}, "notes_on_the_results": {"notes": ["The free electrons' plasma energy is 8.48 eV (8.4 across c and 8.6 along c). With the transitions between bands, the lowest plasmon lies at 14.12 eV, where the mean ε₁ rises through zero and ε₂, with the free electrons' part, is 0.42.", "The mean ε₂ of the transitions between bands is already over 1 at 0.3 eV, the lowest energy that is looked at, so no onset is given. A clear window, in which it stays under 1 just above the plasmon, is looked for only where the plasmon lies under 5 eV.", "The absorption of a small sphere of it in water has no strong, clear peak between 0.5 and 5 eV, but rises to 34 μm² per μm³ by 5 eV. The sphere's plasmon needs ε₁ near −3.5 and a small ε₂."]}, "run_times": {"this_property": ["r²SCAN single point with independent-particle optics (13 atoms, 392 k-points, 115 bands, k·p interpolation between the k-points): 1.9 min on 4 vCPUs (Intel Xeon)."]}}